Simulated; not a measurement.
{"formula": "Ag2Te", "space_group": "P2_1/c", "property": "relaxed structure and ground state", "method": {"name": "PBE", "program": "dft", "in_general": "The crystal is relaxed with density functional theory in a plane-wave PAW code, using PBE, a GGA functional, with spin. DFT starts from a learned potential's guess (PET-MAD or PET-OMat) where that lies near the starting structure, and from the starting structure too where the guess goes far. A few collinear magnetic orders are tried wherever a moment survives, and the relaxation keeps the starting symmetry unless such an order lowers it. All this is at 0 K, for perfectly ordered crystals, without zero-point energy, spin–orbit coupling, a Hubbard U or long-range dispersion forces."}, "structure": {"cell": {"a": 8.021, "b": 4.528, "c": 9.142, "beta": 122.03}, "sites": [["Ag", "4e", 0.0326, 0.1222, 0.158], ["Ag", "4e", 0.3344, 0.6428, 0.3457], ["Te", "4e", 0.2732, 0.1457, 0.5309]], "relaxed_in": "PBE", "starting_structure": "a measured one from the Crystallography Open Database", "before_relaxation": {"space_group": "P2_1/c", "cell": {"a": 8.058, "b": 4.468, "c": 8.977, "beta": 123.03}, "sites": [["Ag", "4e", 0.0188, 0.1507, 0.1478], ["Ag", "4e", 0.3327, 0.6617, 0.337], ["Te", "4e", 0.2718, 0.1584, 0.5293]]}}, "values": {"volume_Å3_per_atom": 23.46, "density_g_per_cm3": 8.1, "formation_energy_eV_per_atom": -0.058, "band_gap_eV": 0.0, "magnetic_order": "none"}, "measured": ["Measured at 295 K: a = 8.058 Å, b = 4.468 Å, c = 8.977 Å and β = 123.03° (Acta Crystallographica C, 1993; COD 2001429). The relaxed volume is 3.9% larger. In the measured cell, the relaxed fractional coordinates put every atom within 0.17 Å of its measured place."], "notes_on_the_results": {"notes": ["Relaxed Ag₂Te: space group P2_1/c, 12 atoms in the primitive cell, 23.46 Å³ per atom, 8.10 g/cm³", "Neighbours: Ag1 has 6 Ag at 2.87 to 3.15 Å and 4 Te at 2.89 to 3.18 Å. Ag2 has 4 Te at 2.89 to 3.03 Å and 4 Ag at 2.93 to 3.15 Å. Te has 8 Ag at 2.89 to 3.18 Å.", "Formation energy: −0.058 eV per atom, from fcc Ag (space group Fm-3m) and trigonal Te (space group P3_121).", "Magnetism: no moments. No lower state came from starting with parallel spins.", "Band gap (PBE): none, as the valence and conduction bands overlap, by at least 0.13 eV. The density of states at the Fermi level, averaged over about 0.1 eV, is 0.04 per eV per atom."]}, "run_times": {"this_calculation": ["PBE single point, 4 runs (12 atoms): from 7 s (120 k-points, light settings) to 40 s (120 k-points, spin-polarised, light settings) on 4 vCPUs, summing to 1.7 min.", "PBE single point (12 atoms, 324 k-points): 12 s on 16 vCPUs (AMD EPYC).", "PBE relaxation (12 atoms, 140 k-points, 5 steps): 20 s on 16 vCPUs (AMD EPYC).", "PBE single point with band energies (12 atoms, 168 k-points, bands at 222 k-points): 23 s on 16 vCPUs (AMD EPYC).", "PBE single point with band energies, 2 runs (12 atoms, 168 k-points): 42 s (bands at 20 k-points) and 43 s (bands at 28 k-points) on 4 vCPUs (Intel Xeon).", "Together these used 27 vCPU-minutes."]}}